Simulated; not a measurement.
{"formula": "SrNiF4", "space_group": "Cmcm", "property": "orbital make-up of the electronic states", "method": {"name": "r²SCAN+U (U = 2.4 eV on Ni), with Löwdin's projections of the states", "program": "our DFT code", "known_error": "In our tests on eleven compounds of Cr to Ni, VASP's U, which acts on other orbitals than our DFT code's, gave the d states 1 to 9 points more of the valence edge, in one made the lowest empty state another band's, and moved the d states' centre up by up to 0.4 eV and the anion's p down by up to 0.6 in the five where those were compared, while another choice of orbitals often changes a share by 10 to 60% of itself."}, "notes": ["Our DFT code projects the states on free atoms' orbitals, made orthogonal by Löwdin's method, and our own script averages over energy, so counts and shares are approximate.", "A shell's centre is the mean energy of the middle 80% of its filled states, over all its element's atoms, and its marks are the means around their 10% and 90% points. Its count includes its share of the bonds, so a formally empty shell has one too.", "What a shell has below the lowest energy that is counted, as in the 2s bands of N, O and F, is left out, so its count can be short.", "Energies are from the valence-band top, and states are counted down to −12 eV. A shell may have gaps between its marks, so its centre is a mean and needn't be a level. Weight in a distant band can pull a mark far out, and the centre too.", "The U lowers the filled states of the shell that it acts on and raises the empty ones, so these figures depend on its size.", "The shares of the highest filled and the lowest empty state are means over any states that are degenerate with them. Those within 0.3 eV can differ, since a flatter band nearby can outweigh that state.", "The rest of the states lies in shells that aren't named, such as most elements' outer s, or in no orbital, as between the atoms. Most metals' empty p shells aren't projected on, so their neighbours' counts and shares take in part of that weight.", "The empty d shell of Sr is projected on for the shares, and not for the counts.", "The d shell of Sr is wide enough to take in part of the neighbours' states, so its weight in the filled states can be too high.", "The remaining notes are on the crystal's structure and ground state.", "In our tests on five chlorides and bromides, the gap in r²SCAN with a U was up to 1.5 eV too narrow. We have tested no fluoride, whose gap may be several eV too narrow.", "r²SCAN+U can choose the wrong magnetic order, or give one to a crystal that really has none."], "values": {"filled_shells": {"Ni 3d": {"electrons_per_atom": 8.1, "centre_eV": -1.4, "lower_mark_eV": -4.5, "upper_mark_eV": 0.0}, "F 2p": {"electrons_per_atom": 5.8, "centre_eV": -2.83, "lower_mark_eV": -4.4, "upper_mark_eV": -1.1}}, "shares_within_0.3_eV_of_the_valence_band_top_percent": {"Ni 3d": 73, "F 2p": 26, "the rest": 1}, "shares_within_0.3_eV_of_the_conduction_band_bottom_percent": {"Ni 3d": 87, "F 2p": 7, "Sr 4d": 1, "the rest": 5}, "shares_of_the_highest_filled_state_percent": {"Ni 3d": 77, "F 2p": 23}, "shares_of_the_lowest_empty_state_percent": {"Ni 3d": 87, "F 2p": 6, "Sr 4d": 1, "the rest": 6}}, "structure": {"cell": {"a": 4.079, "b": 14.612, "c": 5.508}, "sites": [["Sr", "4c", 0, 0.3381, 0.25], ["Ni", "4c", 0, 0.094, 0.25], ["F", "4a", 0, 0, 0], ["F", "4c", 0, 0.6021, 0.25], ["F", "8f", 0, 0.19, 0.5039]], "relaxed_in": "r²SCAN+U (U = 2.4 eV on Ni)", "starting_structure": "a calculated one from the Alexandria database"}, "ground_state": {"method": "r²SCAN+U", "program": "our DFT code", "energy_above_hull_meV_per_atom": 54, "magnetic_order": "antiferromagnetic"}, "notes_on_the_results": {"notes": ["The remaining notes are on the crystal's structure and ground state.", "Another structure of this formula, one from the Materials Project in space group Cmc2_1, lies 40 meV per atom below the crystal."]}, "run_times": {"this_property": ["Our DFT code, r²SCAN+U single point with density of states, 2 runs (24 atoms, 80 k-points, 560-point k-mesh for the density of states, spin-polarised): 57 to 71 s each on 16 vCPUs (AMD EPYC).", "Of these, the runs added for the analysis of the shells (methods run: r²SCAN+U) used 19 vCPU-minutes.", "Of these, the runs added for the analysis of the band edges (methods run: r²SCAN+U) used 15 vCPU-minutes.", "A calculation may also rest on runs that weren't added for it."]}}